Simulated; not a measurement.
{"material": "amorphous SiO₂/largely crystalline HfO₂ with an oxide layer of 75% In and 25% La", "family": "dipole layers between amorphous silica and largely crystalline hafnia", "design": {"dopant": "La", "codopant": "In", "share": 75}, "added_cations_1e14_per_cm2": {"In": 5.44, "La": 1.81}, "method": "Learned potentials made this structure. NEP89 quenched the two films, and PET-MAD relaxed them, and then, with every mass set to 25 u, melted the middle of the stack at 5000 K, held it at 3200 K for 4.5 ps, cooled it to 1400 K in 9 ps and then to 100 K, and relaxed it. r²SCAN at 500 eV (PAW, Γ point, dipole correction) then relaxed it for up to 12 steps, towards 0.12 eV/Å. Atoms tagged 0 stayed where the potentials put them, and those tagged 2 moved as one body. The undoped stacks' and crystalline oxides' values were calculated beforehand in the DFT code, with the same PAW files. A threshold shift is the vacuum step of a blank, which is the same stack with a layer of HfO₂, less this stack's.", "check_against_measurements": "This method missed its check: for six elements, differences between mean shifts were 0.32 V off, where 0.25 was allowed and predicting no change gives 0.44. That supports a large change's direction, and not its size. The other quantities are unchecked. No measured shift was compared for In.", "limits": "There is no silicon channel, gate metal or fixed charge, and the layer was put at the interface by hand. The potentials have no explicit long-range electrostatics. PET-MAD's energies favour large dipoles more than r²SCAN's do, so it probably exaggerates differences between layers. The slab's free faces can set its gap. The melt's height is fixed by an assumed volume for each oxide, which the added thickness mostly repeats.", "note": "This is one small glass. Its step scatters from glass to glass by 0.6 to 1.2 V, depending on the layer, so only the mean of many is a prediction. A state's shares are as the DFT code divides it among the atoms, and another division would give other shares.", "zero_of_the_shifts": "The blank only adds HfO₂ to HfO₂, which should shift nothing, yet its vacuum step lies 0.26 ± 0.05 V from that of the stack with no layer, for an unknown cause. So the zero of these shifts is unsure by about that much, and those from the blank were mostly more negative than the measured ones. This layer's mean shift is negative from the blank and positive from the stack with no layer, so the calculation doesn't show which way it moves a threshold.", "threshold_shift_of_all_cells_V": {"mean": -0.252, "standard_error": 0.069, "cells": 127, "mean_from_the_stack_with_no_layer": 0.016}, "r2SCAN": {"vacuum_step_hafnia_less_silica_eV": -1.129, "slab_gap_eV": 2.87, "highest_filled_state_shares": {"Si": 0.0, "O": 0.95, "Hf": 0.05, "La": 0.0, "In": 0.0}, "lowest_empty_state_shares": {"Si": 0.02, "O": 0.51, "Hf": 0.04, "La": 0.0, "In": 0.43}, "threshold_shift_V": 0.277, "largest_force_left_eV_per_angstrom": 0.112, "dopants": {"In": {"effective_coordination_number": 4.77, "oxygen_bond_angstrom": 2.134, "share_of_its_oxygens_on_Si": 0.13, "share_of_its_oxygens_on_Hf": 0.91}, "La": {"effective_coordination_number": 6.49, "oxygen_bond_angstrom": 2.499, "share_of_its_oxygens_on_Si": 0.31, "share_of_its_oxygens_on_Hf": 0.69}}, "Si_O_Si_bridges": 44, "oxygens_on_one_Si": 8, "O_O_bonds": 0}, "structure_from_the_learned_potentials": {"cell_angstrom": [10.5, 10.5, 29.0], "elements": "Si O Si O O O O O O Si O O O O Si Si O Si O Si O O O O Si O Si Si O O Si O O Si Si Si O O O Si O Si O O O Si Si Si Si O O O O O O O O O O O Si Si O O Si O O Si O O O O O O O Hf Hf O O Hf O O O Hf O O Hf O Hf O O Hf O Hf O O Hf Hf O O Hf O O Hf O O O O Hf Hf Hf O O O O O Hf O Hf O O O O O O O O Hf Hf O O O Hf Hf Hf O O O O O O Hf Hf O O O La In O O O In In O O In In O In La O O O O", "tags": "00010100001101010001111001111001111101100101001000011001000111011110001111212111112121212121211111221211212122221112212222211211122122121222122211111111111111111111", "positions_angstrom": [[9.522, 5.212, 6.33], [1.116, 10.161, 7.541], [8.882, 2.516, 6.324], [2.601, 9.576, 11.602], [2.77, 6.05, 5.498], [8.45, 3.639, 12.615], [8.828, 3.955, 5.547], [6.67, 3.954, 8.896], [2.35, 8.626, 5.616], [1.227, 9.735, 5.951], [0.219, 7.74, 12.447], [10.395, 5.312, 12.038], [7.623, 1.512, 6.057], [4.136, 8.123, 10.072], [9.323, 7.994, 6.27], [3.38, 4.4, 9.062], [2.025, 3.406, 5.236], [4.542, 7.228, 8.781], [2.175, 1.933, 7.286], [3.338, 0.344, 10.829], [7.674, 0.706, 10.576], [0.801, 1.751, 9.489], [2.666, 1.727, 11.397], [5.944, 7.46, 7.962], [6.15, 8.318, 6.582], [4.934, 0.237, 11.007], [9.753, 6.735, 11.64], [10.458, 8.139, 9.264], [2.928, 0.286, 9.26], [8.635, 5.38, 7.698], [1.447, 2.0, 5.829], [7.42, 8.739, 10.458], [6.029, 2.52, 10.887], [7.536, 8.355, 12.056], [9.589, 3.913, 11.577], [1.533, 2.646, 10.655], [1.71, 0.561, 5.108], [4.211, 3.042, 9.197], [6.167, 8.192, 12.894], [3.375, 7.465, 6.066], [9.518, 6.581, 5.488], [6.302, 1.035, 11.446], [7.717, 8.217, 6.162], [4.3, 5.703, 9.365], [3.365, 7.484, 7.692], [2.111, 4.739, 6.212], [2.704, 8.061, 10.891], [8.258, 4.146, 8.673], [6.875, 0.624, 7.223], [3.033, 4.495, 7.507], [9.944, 7.774, 7.776], [8.564, 9.424, 12.809], [0.327, 2.873, 11.686], [5.924, 9.937, 6.675], [8.842, 2.826, 7.921], [9.798, 9.561, 9.769], [4.935, 7.755, 5.611], [0.576, 4.932, 6.71], [10.242, 9.147, 5.582], [1.504, 8.057, 9.745], [8.223, 9.988, 9.674], [5.759, 2.71, 9.301], [5.98, 1.523, 8.215], [9.72, 6.949, 10.072], [6.162, 7.908, 14.544], [9.051, 4.192, 10.079], [8.24, 6.867, 12.205], [1.67, 0.915, 8.439], [10.326, 1.927, 5.952], [8.086, 10.448, 8.068], [2.109, 4.064, 10.055], [2.646, 6.904, 12.001], [10.179, 6.148, 17.985], [1.586, 6.457, 20.236], [1.477, 4.733, 23.887], [1.683, 0.034, 18.606], [8.482, 6.178, 22.357], [8.765, 8.659, 19.316], [3.391, 7.311, 17.671], [10.277, 7.312, 19.628], [9.626, 3.888, 16.769], [1.261, 1.031, 20.283], [6.725, 2.343, 21.881], [10.185, 2.362, 19.81], [1.47, 2.29, 23.825], [0.045, 5.641, 14.75], [3.225, 3.586, 23.464], [9.962, 0.561, 14.386], [6.727, 3.593, 23.468], [7.011, 4.152, 16.895], [4.98, 9.984, 23.884], [3.052, 3.415, 19.452], [10.224, 7.585, 21.866], [3.144, 7.627, 19.62], [8.442, 1.139, 20.233], [2.865, 4.441, 17.792], [7.88, 0.258, 14.353], [4.966, 0.279, 18.539], [6.73, 10.312, 22.071], [8.482, 9.99, 23.882], [6.579, 2.753, 19.922], [3.23, 5.057, 22.072], [7.064, 9.126, 15.131], [6.876, 7.59, 19.639], [10.226, 10.312, 22.06], [5.038, 3.914, 19.609], [3.224, 2.336, 21.876], [4.967, 0.726, 16.529], [4.98, 0.927, 22.362], [10.23, 8.839, 23.45], [1.477, 0.924, 22.349], [10.218, 2.339, 21.87], [3.17, 1.681, 18.424], [1.089, 3.695, 19.694], [8.481, 6.261, 20.167], [8.478, 2.297, 23.833], [4.98, 6.175, 22.36], [7.693, 2.345, 14.828], [3.231, 8.838, 23.454], [6.74, 7.591, 21.875], [3.233, 7.584, 21.871], [3.232, 10.308, 22.063], [4.974, 4.736, 23.892], [3.475, 9.611, 19.257], [1.107, 8.685, 18.956], [1.479, 7.542, 23.819], [5.19, 1.203, 20.288], [1.578, 6.477, 13.733], [8.443, 5.07, 18.115], [8.489, 7.547, 23.832], [6.729, 5.063, 22.078], [8.231, 0.656, 16.496], [8.478, 0.931, 22.355], [1.479, 6.17, 22.353], [6.411, 2.319, 16.326], [4.972, 2.293, 23.837], [8.448, 3.614, 19.48], [4.985, 7.543, 23.83], [8.479, 4.741, 23.889], [10.228, 5.057, 22.068], [4.966, 6.872, 20.119], [6.735, 8.84, 23.46], [10.225, 3.587, 23.46], [1.48, 9.984, 23.874], [6.329, 9.351, 18.747], [6.624, 1.653, 18.264], [8.349, 4.752, 14.549], [0.23, 9.507, 13.421], [1.569, 8.348, 14.523], [10.38, 1.08, 18.134], [6.926, 6.443, 18.046], [3.188, 1.92, 16.23], [1.116, 4.819, 16.516], [4.682, 7.896, 15.188], [6.691, 6.404, 14.891], [2.966, 8.538, 16.049], [8.267, 10.454, 18.455], [4.722, 3.28, 15.779], [10.022, 1.859, 16.14], [4.834, 5.594, 16.606], [6.525, 0.79, 12.994], [2.234, 10.398, 16.613], [1.387, 2.751, 15.789], [2.67, 5.832, 15.254]]}, "structure_after_r2SCAN": {"cell_angstrom": [10.5, 10.5, 29.0], "elements": "Si O Si O O O O O O Si O O O O Si Si O Si O Si O O O O Si O Si Si O O Si O O Si Si Si O O O Si O Si O O O Si Si Si Si O O O O O O O O O O O Si Si O O Si O O Si O O O O O O O Hf Hf O O Hf O O O Hf O O Hf O Hf O O Hf O Hf O O Hf Hf O O Hf O O Hf O O O O Hf Hf Hf O O O O O Hf O Hf O O O O O O O O Hf Hf O O O Hf Hf Hf O O O O O O Hf Hf O O O La In O O O In In O O In In O In La O O O O", "tags": "00010100001101010001111001111001111101100101001000011001000111011110001111212111112121212121211111221211212122221112212222211211122122121222122211111111111111111111", "positions_angstrom": [[9.522, 5.212, 6.33], [1.116, 10.161, 7.541], [8.882, 2.516, 6.324], [2.617, 9.634, 11.549], [2.77, 6.05, 5.498], [8.475, 3.802, 12.617], [8.828, 3.955, 5.547], [6.67, 3.954, 8.896], [2.35, 8.626, 5.616], [1.227, 9.735, 5.951], [0.15, 7.964, 12.388], [10.386, 5.465, 12.012], [7.623, 1.512, 6.057], [4.126, 8.134, 10.055], [9.323, 7.994, 6.27], [3.381, 4.412, 9.056], [2.025, 3.406, 5.236], [4.542, 7.228, 8.781], [2.175, 1.933, 7.286], [3.35, 0.393, 10.8], [7.679, 0.779, 10.584], [0.807, 1.757, 9.498], [2.672, 1.775, 11.38], [5.944, 7.46, 7.962], [6.15, 8.318, 6.582], [4.948, 0.29, 10.964], [9.706, 6.884, 11.659], [10.431, 8.185, 9.264], [2.953, 0.32, 9.232], [8.635, 5.38, 7.698], [1.447, 2.0, 5.829], [7.416, 8.823, 10.477], [6.004, 2.591, 10.866], [7.475, 8.5, 12.09], [9.614, 4.042, 11.576], [1.528, 2.689, 10.646], [1.71, 0.561, 5.108], [4.195, 3.044, 9.167], [6.064, 8.386, 12.849], [3.375, 7.465, 6.066], [9.518, 6.581, 5.488], [6.285, 1.119, 11.425], [7.717, 8.217, 6.162], [4.312, 5.704, 9.363], [3.365, 7.484, 7.692], [2.111, 4.739, 6.212], [2.684, 8.123, 10.864], [8.258, 4.146, 8.673], [6.875, 0.624, 7.223], [3.033, 4.495, 7.507], [9.944, 7.774, 7.776], [8.441, 9.598, 12.87], [0.344, 2.986, 11.684], [5.924, 9.937, 6.675], [8.842, 2.826, 7.921], [9.801, 9.628, 9.759], [4.935, 7.755, 5.611], [0.576, 4.932, 6.71], [10.242, 9.147, 5.582], [1.48, 8.084, 9.722], [8.225, 10.051, 9.685], [5.742, 2.726, 9.276], [5.98, 1.523, 8.215], [9.63, 7.048, 10.087], [5.972, 8.186, 14.505], [9.065, 4.233, 10.066], [8.202, 7.018, 12.277], [1.67, 0.915, 8.439], [10.326, 1.927, 5.952], [8.086, 10.448, 8.068], [2.106, 4.097, 10.037], [2.588, 6.996, 11.997], [9.906, 6.615, 17.914], [1.323, 6.967, 20.165], [1.214, 5.292, 23.808], [1.416, 0.52, 18.521], [8.22, 6.736, 22.278], [8.492, 9.122, 19.253], [3.176, 7.773, 17.605], [10.02, 7.79, 19.546], [9.394, 4.306, 16.73], [1.043, 1.578, 20.19], [6.463, 2.901, 21.802], [9.934, 2.883, 19.725], [1.208, 2.848, 23.745], [-0.132, 6.011, 14.701], [2.963, 4.144, 23.384], [9.78, 0.785, 14.44], [6.464, 4.151, 23.388], [6.785, 4.533, 16.83], [4.718, 10.542, 23.804], [2.796, 3.818, 19.423], [9.961, 8.143, 21.787], [2.884, 8.116, 19.54], [8.183, 1.658, 20.164], [2.622, 4.862, 17.764], [7.724, 0.516, 14.405], [4.706, 0.748, 18.488], [6.468, 10.871, 21.991], [8.22, 10.548, 23.802], [6.309, 3.264, 19.83], [2.968, 5.615, 21.992], [6.874, 9.383, 15.127], [6.606, 8.048, 19.564], [9.964, 10.87, 21.981], [4.768, 4.413, 19.498], [2.962, 2.894, 21.796], [4.736, 1.099, 16.459], [4.718, 1.485, 22.282], [9.967, 9.397, 23.37], [1.215, 1.482, 22.27], [9.956, 2.898, 21.79], [2.924, 2.134, 18.308], [0.836, 4.203, 19.603], [8.218, 6.758, 20.098], [8.216, 2.856, 23.754], [4.718, 6.733, 22.281], [7.533, 2.677, 14.787], [2.969, 9.396, 23.374], [6.478, 8.149, 21.796], [2.971, 8.142, 21.792], [2.969, 10.867, 21.984], [4.712, 5.294, 23.812], [3.204, 10.095, 19.191], [0.832, 9.184, 18.89], [1.217, 8.1, 23.74], [4.891, 1.748, 20.209], [1.498, 6.724, 13.726], [8.184, 5.536, 18.023], [8.227, 8.105, 23.753], [6.466, 5.621, 21.999], [7.954, 1.023, 16.474], [8.215, 1.489, 22.276], [1.216, 6.728, 22.274], [6.203, 2.704, 16.249], [4.71, 2.851, 23.758], [8.187, 4.119, 19.419], [4.722, 8.101, 23.751], [8.217, 5.299, 23.809], [9.966, 5.615, 21.988], [4.698, 7.354, 20.066], [6.472, 9.398, 23.38], [9.963, 4.145, 23.38], [1.218, 10.542, 23.795], [6.058, 9.824, 18.734], [6.362, 2.108, 18.205], [8.174, 5.095, 14.442], [0.025, 9.682, 13.488], [1.464, 8.617, 14.509], [10.115, 1.559, 18.069], [6.656, 6.888, 17.978], [2.954, 2.326, 16.114], [0.892, 5.204, 16.505], [4.46, 8.232, 15.065], [6.48, 6.691, 14.88], [2.848, 9.035, 15.999], [8.009, 10.923, 18.446], [4.511, 3.644, 15.694], [9.764, 2.273, 16.057], [4.599, 5.942, 16.579], [6.426, 0.983, 12.991], [1.985, 10.838, 16.532], [1.134, 3.146, 15.721], [2.534, 6.043, 15.218]]}, "run_times": ["melt and quench of 2 cells with the learned potential PET-MAD, 64 runs (164 atoms): 2,007 to 5,425 s each on 4 vCPUs (AMD EPYC, Intel Xeon).", "r²SCAN relaxation, 127 runs (164 atoms): 134 to 1,088 s each on 16 vCPUs (AMD EPYC, Intel Xeon).", "HSE06 single point, 4 runs (164 atoms): 428 to 749 s each on 16 vCPUs (AMD EPYC)."]}